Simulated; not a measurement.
{"title": "Dissociative adsorption, on bare Nb(110): N₂H₄ dissociates at a bond to H", "sort": "dissociative adsorption", "process": "Steps of this sort occur in chemical vapour and atomic layer deposition. These molecules and this surface are one of many combinations that were calculated for comparison, and need not be a working process.", "equation": "N₂H₄ → NHNH₂* + H*", "notation": "A star marks what is bound to the surface.", "surface": "bare Nb(110)", "molecules": ["N₂H₄, hydrazine"], "series": [{"series": "on several surfaces: N₂H₄ dissociates at a bond to H", "what_changes": "the surface", "here": "bare Nb(110)"}, {"series": "on bare Nb(110): HY dissociates at a bond to H", "what_changes": "the molecule HY", "here": "N₂H₄"}], "method": {"slab": "The slab was cut from the bulk crystal, with 4 atomic layers. The lowest 2 are held at the bulk's places. The cell has r²SCAN+rVV10's own lattice constants. For this record DFT relaxed all but the 32 held atoms of the slab's 64 (Nb₆₄), in a periodic cell of 11.41 by 11.41 Å at 109° (1.23 nm²) that is 22.5 Å high.", "dft": "Plane-wave PAW DFT in our DFT code, with a cutoff of 510 eV (around which the plane waves fade out), a 3×3 mesh of k-points centred on Γ, Gaussian smearing of 0.2 eV and a dipole correction. Each gas is one molecule in a box, at the same cutoff. Structures were converged on r²SCAN+rVV10's own forces, to 0.03 eV/Å unless a doubt says otherwise, by our optimiser, in which a learned potential only chooses the next point. Each energy is then a single point with a search for lower electronic states, magnetic ones included. The values in rev-vdW-DF2 and RPBE are such single points on r²SCAN+rVV10's structures, and not those methods' own minima or saddles. RPBE has no dispersion term, so can put a state that dispersion binds, as it does a large adsorbed molecule, far too high.", "search": "Paths were searched with the potential PET-MAD (PET-MAD-S 1.6, learned from r²SCAN without spin), with D3(BJ) added. From 3 choices of reacting atoms it relaxed 224 poses with the bonds half made, tried to climb from 32 of them to saddles, and drove the bonds from 20 other starts, and found 52 paths, repeats included. The choices were of these sorts: over one Nb atom; with the molecule's H brought to a Nb atom bonded to ten Nb, and its N to a Nb atom bonded to ten Nb. A second learned potential made 173 further searches for saddles and relaxed 200 poses of the adsorbed gas. The path that is given began as the second potential's proposal. 9 of the lowest paths were then tried in DFT. The record gives one that runs downhill from the gas if there is one, and otherwise the lowest, preferring those without side reactions. Each saddle has a negative curvature in DFT, and was followed down on both sides. A lower path, or another reaction altogether, may exist. Any barrier between the gas and the path's start wasn't searched for in DFT.", "zero_point_terms": "They are harmonic, from the vibrations of 8 atoms at and around the reacting bonds, with all the others held. Each is for r²SCAN+rVV10's own states, and needn't suit a method whose value is between others.", "warnings": "The optimiser's points go through the program's interface for dynamics, which can warn of a trajectory's energy whenever the search jumps to an unrelated structure. A real change of electronic state at a given structure shows against its single point, and is then listed as a doubt."}, "known_errors": ["This sort of step missed our check against measurements. Against 10 barriers from the gas to the dissociation of H₂, CH₄ and NH₃ on elemental metals, derived from experiments, r²SCAN+rVV10 was off by 0.34 eV on average (55% of their mean size), and too low in 9. Of 24 differences over 0.3 eV between those cases, r²SCAN+rVV10 had the right sign in 24, and was off by 0.26 eV (35%) on average. Most of the references are for a rigid face, where ours relaxes. That of H₂ on Ru is on the way in from the gas, where ours is a later saddle. No precursor was checked.", "In 97 random steps of this kind, searched with one potential, a second search with twice the tries found a path more than 0.1 eV lower, or one with no barrier, in 16, where barriers averaged 0.9 eV. Three slower ones hadn't ended, and neither search can find a mechanism that wasn't among its routes.", "On our structures, mostly of non-metals, VASP's single points repeated 133 of r²SCAN+rVV10's barriers to 0.008 eV on average (1% of their mean size), and 159 reaction energies to 0.012 eV (1%). A finer k-mesh moved such values by under 0.01 eV on average (under 1%), and by 0.17 eV at most.", "Energies are electronic ones, extrapolated to no smearing, with no zero-point, thermal or entropy terms and no spin–orbit coupling. They hold for this slab and coverage, and the slab's size wasn't varied for this case."], "reacting_bonds": {"site_and_mechanism": "with the molecule's H brought to a Nb atom bonded to ten Nb, and its N to a Nb atom bonded to ten Nb", "bonds_to_break": ["H67–N65"], "pairs_that_the_search_drew_together": ["H67–Nb52", "N65–Nb49"]}, "outcome": "One saddle was found on the path.", "values": [{"quantity": "barrier", "definition": "The energy of the saddle less that of the path's start.", "eV": {"r²SCAN+rVV10": 0.37, "rev-vdW-DF2": 0.4, "RPBE": 0.55}, "agreement": "The slab's 2 methods with dispersion span 0.03 eV, or 8% of r²SCAN+rVV10's value.", "zero_point_term_to_add_eV": {"r²SCAN+rVV10": -0.17}}, {"quantity": "saddle's energy from the gas", "definition": "The energy of the saddle less that of the reactants apart. It's negative where the saddle lies below the gas's level.", "eV": {"r²SCAN+rVV10": -1.36, "rev-vdW-DF2": -1.14, "RPBE": -0.28}, "agreement": "The slab's 2 methods with dispersion agree on the sign, and span 0.22 eV, or 16% of r²SCAN+rVV10's value. RPBE, without dispersion, has the same sign as r²SCAN+rVV10.", "zero_point_term_to_add_eV": {"r²SCAN+rVV10": -0.11}}, {"quantity": "reverse barrier", "definition": "The energy of the saddle less that of the path's end.", "eV": {"r²SCAN+rVV10": 1.71, "rev-vdW-DF2": 1.59, "RPBE": 1.55}, "agreement": "The slab's 2 methods with dispersion span 0.12 eV, or 7% of r²SCAN+rVV10's value.", "zero_point_term_to_add_eV": {"r²SCAN+rVV10": -0.05}}, {"quantity": "adsorption energy", "definition": "The energy of the path's start less that of the reactants apart. It's negative where the gas binds, before it reacts. Only places near the reacting sites were searched.", "eV": {"r²SCAN+rVV10": -1.72, "rev-vdW-DF2": -1.54, "RPBE": -0.82}, "agreement": "The slab's 2 methods with dispersion agree on the sign, and span 0.18 eV, or 10% of r²SCAN+rVV10's value. RPBE, without dispersion, has the same sign as r²SCAN+rVV10.", "zero_point_term_to_add_eV": {"r²SCAN+rVV10": 0.06}}, {"quantity": "reaction energy", "definition": "The energy of the path's end less that of the reactants apart. It's negative where the step releases energy. The product is the minimum in which this path ends, and may not be the lowest.", "eV": {"r²SCAN+rVV10": -3.07, "rev-vdW-DF2": -2.74, "RPBE": -1.83}, "agreement": "The slab's 2 methods with dispersion agree on the sign, and span 0.33 eV, or 11% of r²SCAN+rVV10's value. RPBE, without dispersion, has the same sign as r²SCAN+rVV10.", "zero_point_term_to_add_eV": {"r²SCAN+rVV10": -0.06}}, {"quantity": "reaction energy to the lowest product found", "definition": "The same equation's energy, to the lowest product of a separate search over sites and conformers, which a learned potential proposed and DFT relaxed. No path to that product was calculated. This case's series take this value. Its route or site, before it relaxed: with the molecule's H brought to a Nb atom bonded to ten Nb, and its N to a Nb atom bonded to ten Nb. In it N65 is bonded to H68, N66, Nb52 and Nb64; H67 is bonded to Nb56, Nb52 and Nb53.", "eV": {"r²SCAN+rVV10": -3.53, "rev-vdW-DF2": -3.17, "RPBE": -2.28}, "agreement": "The slab's 2 methods with dispersion agree on the sign, and span 0.36 eV, or 10% of r²SCAN+rVV10's value. RPBE, without dispersion, has the same sign as r²SCAN+rVV10."}], "rate_constants": {"about": "log₁₀ of rates in s⁻¹ over one saddle at one site, by harmonic transition-state theory. Each takes its method's energies, and r²SCAN+rVV10's quantum vibrations of the atoms that the zero-point terms cover, with those under 50 cm⁻¹ raised to that. The spread is that of the methods with dispersion. It isn't the whole error, since tunnelling, other paths, anharmonic motion and the other atoms' entropy are left out. None is given where a barrier is too low for the theory, or from a molecule that the method binds by under 3kT. They haven't been checked against measurements, and aren't rates of growth or etching.", "tables": [{"of": "From the path's start over the saddle. The molecule can desorb instead, so this doesn't rank gases by how readily they react.", "rates": [{"celsius": 100, "log10_per_second": {"r²SCAN+rVV10": 9.7, "rev-vdW-DF2": 9.2, "RPBE": 7.2}, "spread_in_decades": 0.5}, {"celsius": 200, "log10_per_second": {"r²SCAN+rVV10": 10.2, "rev-vdW-DF2": 9.9, "RPBE": 8.3}, "spread_in_decades": 0.3}, {"celsius": 300, "log10_per_second": {"r²SCAN+rVV10": 10.6, "rev-vdW-DF2": 10.3, "RPBE": 9.0}, "spread_in_decades": 0.3}, {"celsius": 400, "log10_per_second": {"r²SCAN+rVV10": 10.9, "rev-vdW-DF2": 10.7, "RPBE": 9.6}, "spread_in_decades": 0.2}]}, {"of": "Backwards from the path's end over the saddle.", "rates": [{"celsius": 100, "log10_per_second": {"r²SCAN+rVV10": -9.5, "rev-vdW-DF2": -7.9, "RPBE": -7.3}, "spread_in_decades": 1.6}, {"celsius": 200, "log10_per_second": {"r²SCAN+rVV10": -4.6, "rev-vdW-DF2": -3.4, "RPBE": -3.0}, "spread_in_decades": 1.2}, {"celsius": 300, "log10_per_second": {"r²SCAN+rVV10": -1.5, "rev-vdW-DF2": -0.5, "RPBE": -0.1}, "spread_in_decades": 1.0}, {"celsius": 400, "log10_per_second": {"r²SCAN+rVV10": 0.7, "rev-vdW-DF2": 1.6, "RPBE": 1.9}, "spread_in_decades": 0.9}]}]}, "states": {"about": "All of these are r²SCAN+rVV10's, unless a key names another method. An atom's number is its place in the cell, and a bonded neighbour is any atom within about 1.3 times the sum of the covalent radii, which at a saddle can be a mere contact. Energies count from the surface before the step, with any arriving gas far away. An imaginary wavenumber is from DFT's curvature along a direction that the optimiser's model gave, so its size is a lower limit. Stiff vibrations are the harmonic ones above 1300 cm⁻¹, of the atoms around the reacting bonds alone. Where a molecule has no bound empty level, its LUMO is a state of its box. A d band's centre is taken from 10 eV below the Fermi level to 5 eV above. The dipole is the whole cell's, and is positive where its positive end is on top.", "in_order": [{"state": "the surface before the step", "is": "a minimum", "bonded_neighbours_Å": {"Nb49": "10 Nb at 2.77 to 3.29", "Nb52": "10 Nb at 2.78 to 3.29"}, "bader_charges_e": {"Nb49": -0.11, "Nb52": -0.11}, "work_function_eV": 4.67, "d_band_centres_from_the_fermi_level_eV": {"Nb49": 0.74, "Nb52": 0.74}, "dipole_e_Å": 0.04}, {"state": "the arriving gas", "is": "a molecule of N₂H₄", "lengths_Å": {"H67–N65": 1.02}, "stiff_vibrations_per_cm": [1305, 1338, 1673, 1686, 3441, 3453, 3547, 3556], "bonded_neighbours_Å": {"N65": "H68 1.01, H67 1.02, N66 1.43", "H67": "N65 1.02"}, "bader_charges_e": {"N65": -0.69, "H67": 0.33}, "homo_lumo_gap_eV": {"r²SCAN+rVV10": 5.77}}, {"state": "the path's start", "is": "a minimum", "energy_eV": -1.72, "lengths_Å": {"H67–N65": 1.02, "H67–Nb52": 2.97, "N65–Nb49": 2.37}, "stiff_vibrations_per_cm": [1366, 1590, 1593, 3356, 3359, 3446, 3452], "bonded_neighbours_Å": {"Nb49": "N65 2.37, 10 Nb at 2.77 to 3.37", "Nb52": "10 Nb at 2.71 to 3.33", "N65": "H67 1.02, H68 1.02, N66 1.46, Nb49 2.37", "H67": "N65 1.02"}, "bader_charges_e": {"Nb49": 0.17, "Nb52": -0.16, "N65": -0.8, "H67": 0.39, "sum over the atoms from the gas": -0.03}, "work_function_eV": 3.65, "dipole_e_Å": 0.73, "other_bonds_since_the_reactants": "Nb53–N66 formed"}, {"state": "the saddle", "is": "a saddle", "energy_eV": -1.36, "lengths_Å": {"H67–N65": 1.27, "H67–Nb52": 1.97, "N65–Nb49": 2.31}, "imaginary_wavenumber_per_cm": 1162, "stiff_vibrations_per_cm": [1311, 1585, 1608, 3351, 3395, 3482], "bonded_neighbours_Å": {"Nb49": "N65 2.31, 10 Nb at 2.77 to 3.37", "Nb52": "H67 1.97, N65 2.54, 10 Nb at 2.75 to 3.41", "N65": "H68 1.02, H67 1.27, N66 1.47, Nb49 2.31, Nb52 2.54", "H67": "N65 1.27, Nb52 1.97"}, "bader_charges_e": {"Nb49": 0.18, "Nb52": 0.04, "N65": -0.84, "H67": 0.02, "sum over the atoms from the gas": -0.45}, "work_function_eV": 3.87, "dipole_e_Å": 0.58, "other_bonds_since_the_reactants": "Nb53–N66 formed"}, {"state": "the path's end", "is": "a minimum", "energy_eV": -3.07, "lengths_Å": {"H67–N65": 2.33, "H67–Nb52": 1.99, "N65–Nb49": 2.18}, "stiff_vibrations_per_cm": [1342, 1603, 1628, 3365, 3441, 3471], "bonded_neighbours_Å": {"Nb49": "N65 2.18, 10 Nb at 2.77 to 3.34", "Nb52": "H67 1.99, N65 2.30, 10 Nb at 2.80 to 3.33", "N65": "H68 1.02, N66 1.46, Nb49 2.18, Nb52 2.30", "H67": "Nb56 1.88, Nb52 1.99, Nb53 2.12"}, "bader_charges_e": {"Nb49": 0.31, "Nb52": 0.45, "N65": -0.95, "H67": -0.59, "sum over the atoms from the gas": -1.21}, "work_function_eV": 3.99, "dipole_e_Å": 0.49, "other_bonds_since_the_reactants": "Nb52–N65, Nb53–N66, Nb53–H67 and Nb56–H67 formed"}]}, "structures": {"about": "Positions in Å of the reacting groups and the atoms that hold them, with the vacuum along +z. The slab is periodic in its plane, so two bonded atoms may be printed a cell apart. The minima and saddles are r²SCAN+rVV10's.", "the path's start": "Nb49 3.73 5.41 13.05; Nb52 4.80 2.64 12.83; Nb53 6.72 5.35 13.05; Nb56 7.63 2.69 12.91; N65 4.54 5.12 15.25; N66 5.91 5.62 15.26; H67 4.60 4.12 15.40; H68 4.00 5.53 16.02; H69 6.46 5.22 16.02; H70 5.86 6.63 15.41", "the saddle": "Nb49 3.69 5.37 12.97; Nb52 4.79 2.64 12.90; Nb53 6.79 5.40 12.99; Nb56 7.65 2.67 12.93; N65 4.78 4.39 14.75; N66 5.87 5.29 15.13; H67 5.62 3.46 14.49; H68 4.24 4.12 15.57; H69 6.47 4.87 15.84; H70 5.45 6.15 15.49", "the path's end": "Nb49 3.64 5.46 12.94; Nb52 4.77 2.73 13.03; Nb53 6.72 5.35 13.04; Nb56 7.75 2.58 12.84; N65 4.43 4.34 14.64; N66 5.61 5.07 15.11; H67 6.43 3.42 13.87; H68 3.83 4.12 15.43; H69 6.17 4.49 15.72; H70 5.31 5.91 15.61"}, "run_times": ["search for the step's paths with the learned potential PET-MAD and D3(BJ) (70 atoms): 1,630 s on 16 vCPUs (Intel Xeon).", "first guesses at the step's saddles with the learned potential PET-MAD and D3(BJ) (70 atoms): 167 s on 16 vCPUs (AMD EPYC).", "searches for saddles and their ends with a learned potential, and not DFT, 3 runs (70 atoms): 7 to 115 s each on one shared H100.", "turning groups about their bonds, with no energies: 2 s on 4 vCPUs (AMD EPYC).", "relaxations with a learned potential, and not DFT, 2 runs (70 atoms): 13 to 20 s each on one shared H100.", "checks of the proposed structures with the learned potential PET-MAD and D3(BJ), 2 runs (70 atoms): 13 to 64 s each on 8 vCPUs (AMD EPYC, Intel Xeon).", "r²SCAN+rVV10 relaxation in our DFT code, with the learned potential PET-MAD choosing the steps, 9 runs (64 to 70 atoms): 118 to 548 s each on 16 vCPUs (AMD EPYC, Intel Xeon).", "r²SCAN+rVV10 single point in our DFT code, with a search for lower electronic states, 12 runs (64 to 70 atoms): 593 to 2,052 s each on 16 vCPUs (AMD EPYC, Intel Xeon, Intel Xeon 6975P-C).", "r²SCAN+rVV10 relaxation of a molecule in our DFT code, with the learned potential PET-MAD choosing the steps (6 atoms): 12 s on 8 vCPUs (AMD EPYC).", "r²SCAN+rVV10 single point of a molecule in our DFT code, with a search for lower electronic states (6 atoms): 12 s on 8 vCPUs (AMD EPYC).", "r²SCAN+rVV10 search for saddles and their ends in our DFT code, with the learned potential PET-MAD choosing the steps (70 atoms): 4,762 s on 16 vCPUs (Intel Xeon).", "search for the lowest product with the learned potential PET-MAD and D3(BJ) (70 atoms): 278 s on 16 vCPUs (AMD EPYC).", "rev-vdW-DF2 single point in our DFT code, with a search for lower electronic states, 2 runs (64 to 70 atoms): 428 to 628 s each on 16 vCPUs (Intel Xeon).", "RPBE single point in our DFT code, with a search for lower electronic states, 2 runs (64 to 70 atoms): 538 to 753 s each on 16 vCPUs (Intel Xeon).", "rev-vdW-DF2 single point of a molecule in our DFT code, with a search for lower electronic states (6 atoms): 9 s on 8 vCPUs (AMD EPYC).", "RPBE single point of a molecule in our DFT code, with a search for lower electronic states (6 atoms): 5 s on 8 vCPUs (AMD EPYC).", "rev-vdW-DF2 single points on 3 structures in our DFT code, with a search for lower electronic states (70 atoms): 1,275 s on 16 vCPUs (Intel Xeon 6975P-C).", "RPBE single points on 3 structures in our DFT code, with a search for lower electronic states (70 atoms): 1,432 s on 16 vCPUs (Intel Xeon 6975P-C).", "r²SCAN+rVV10 force constants by finite differences in our DFT code, 4 runs (64 to 70 atoms): 894 to 2,534 s each on 16 vCPUs (AMD EPYC 9755, Intel Xeon, Intel Xeon 6975P-C).", "r²SCAN+rVV10 force constants by finite differences in our DFT code (6 atoms): 61 s on 8 vCPUs (AMD EPYC)."]}